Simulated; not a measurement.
{"formula": "Zr4Ir12B15", "space_group": "P-1", "property": "orbital make-up of the electronic states", "method": {"name": "r²SCAN, with Löwdin's projections of the states", "program": "our DFT code", "known_error": "In our tests on 61 crystals, our DFT code and VASP agreed within 0.05 eV on a centre and 1 point on a share nine times in ten, but another choice of orbitals often changes a share by 10 to 60% of itself, and typically moves a centre by 0.1 eV, or by 0.3 for an early metal's d and 0.7 for a metal's p."}, "notes": ["Our DFT code projects the states on free atoms' orbitals, made orthogonal by Löwdin's method, and our own script averages over energy, so counts and shares are approximate.", "A shell's centre is the mean energy of the middle 80% of its filled states, over all its element's atoms, and its marks are the means around their 10% and 90% points. Its count includes its share of the bonds, so a formally empty shell has one too.", "Energies are from the Fermi level, and states are counted down to −12 eV, or −17 for Zr 4d and B 2p. A shell may have gaps between its marks, so its centre is a mean and needn't be a level. Weight in a distant band can pull a mark far out, and the centre too.", "Densities of states are of both spins, and are converged to about 5%, except beside narrow peaks and in dips. Those at the Fermi level are averaged over about 0.1 eV, so beside a steep edge they take in its tail.", "The rest of the states lies in shells that aren't named, such as most elements' outer s, or in no orbital, as between the atoms. Most metals' empty p shells aren't projected on, so their neighbours' counts and shares take in part of that weight.", "These states are calculated without spin–orbit coupling, which would split Ir 5d."], "values": {"filled_shells": {"Zr 4d": {"electrons_per_atom": 3.0, "centre_eV": -4.31, "lower_mark_eV": -9.4, "upper_mark_eV": -1.1}, "Ir 5d": {"electrons_per_atom": 7.8, "centre_eV": -4.38, "lower_mark_eV": -7.7, "upper_mark_eV": -1.8}, "B 2p": {"electrons_per_atom": 2.5, "centre_eV": -5.47, "lower_mark_eV": -9.3, "upper_mark_eV": -1.8}}, "states_at_the_fermi_level_per_eV_per_atom": 0.18, "mean_states_per_eV_per_atom_in_ranges_from_the_fermi_level": {"−1.5 to 0 eV": 0.25, "−0.3 to 0 eV": 0.15, "0 to 0.3 eV": 0.24, "0 to 1.5 eV": 0.42}, "shares_at_the_fermi_level_percent": {"Ir 5d": 44, "B 2p": 26, "Zr 4d": 22, "the rest": 9}, "states_at_the_fermi_level_per_eV_per_atom_of_its_element": {"Zr 4d": 0.3, "Ir 5d": 0.2, "B 2p": 0.093}}, "structure": {"cell": {"a": 3.53, "b": 7.542, "c": 13.077, "alpha": 90.07, "beta": 90.02, "gamma": 90.03}, "sites": [["Zr", "2i", 0.2459, 0.9988, 0.6645], ["Zr", "2i", 0.2491, 0.5006, 0.1689], ["Ir", "2i", 0.23, 0.2098, 0.4647], ["Ir", "2i", 0.2365, 0.5905, 0.6634], ["Ir", "2i", 0.2403, 0.7009, 0.3717], ["Ir", "2i", 0.247, 0.2007, 0.8726], ["Ir", "2i", 0.2484, 0.0912, 0.1649], ["Ir", "2i", 0.2513, 0.7075, 0.9623], ["B", "1a", 0, 0, 0], ["B", "1d", 0.5, 0, 0], ["B", "1g", 0, 0.5, 0.5], ["B", "2i", 0.2494, 0.423, 0.9748], ["B", "2i", 0.2549, 0.7505, 0.7996], ["B", "2i", 0.2567, 0.8267, 0.2248], ["B", "2i", 0.2617, 0.3265, 0.722], ["B", "2i", 0.2653, 0.2529, 0.3039], ["B", "2i", 0.2744, 0.9203, 0.4755]], "relaxed_in": "r²SCAN", "starting_structure": "a calculated one from the Materials Project"}, "ground_state": {"method": "r²SCAN", "program": "our DFT code", "energy_above_hull_meV_per_atom": 0, "magnetic_order": "none"}, "notes_on_the_results": {"notes": ["Within 1.5 eV of the Fermi level the density of states, per eV and atom and averaged over about 0.1 eV, is highest (0.69) at +1.20 eV. Within 1.5 eV of the Fermi level it is lowest (0.13) at −0.25 eV."]}, "run_times": {"this_property": ["Our DFT code, r²SCAN single point with density of states (31 atoms, 150 k-points, 855-point k-mesh for the density of states): 8.1 min on 16 vCPUs (Intel Xeon)."]}}